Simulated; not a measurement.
{"formula": "CuIn2PS2", "space_group": "I-4m2", "property": "effective masses", "method": {"name": "r²SCAN without spin–orbit coupling or phonons, as the bare bands' conductivity masses, averaged over each edge's carriers at 300 K", "program": "The DFT code and BoltzTraP2 26.3.1"}, "notes": ["A carrier's mass is the harmonic mean over directions.", "The distance to the next band is the least at one k-point, among the states within 0.1 eV of the edge.", "A density-of-states mass gives the effective density of states at 300 K, and can lie under the conductivity mass where a band isn't parabolic.", "The remaining notes are on the crystal's structure and ground state.", "r²SCAN puts Cu's and Ag's filled d levels too high, so such a compound's gap is typically 0.6 to 1.1 eV too narrow, and can close."], "caution": "Some of these results are doubtful; see the notes after them.", "structure": {"cell": {"a": 4.04, "c": 16.703}, "sites": [["Cu", "2a", 0, 0, 0], ["In", "4e", 0, 0, 0.3409], ["P", "2c", 0, 0.5, 0.25], ["S", "4f", 0, 0.5, 0.5699]], "relaxed_in": "r²SCAN", "starting_structure": "a calculated one, made by putting other elements into a structure from the Materials Project or the Crystallography Open Database and relaxing it with the learned potential PET-OMat"}, "values": {"electron_mass_mₑ": 0.085, "electron_masses_by_direction_mₑ": {"in the ab plane": 0.095, "along c": 0.07}, "electron_density_of_states_mass_mₑ": 0.073, "effective_density_of_conduction_states_at_300_K_per_cm3": 4.9e+17, "conduction_bottom_at": "Γ", "distance_to_the_next_conduction_band_eV": 1.79, "hole_mass_mₑ": 0.89, "hole_masses_by_direction_mₑ": {"in the ab plane": 0.87, "along c": 0.93}, "hole_density_of_states_mass_mₑ": 1.3, "effective_density_of_valence_states_at_300_K_per_cm3": 3.6e+19, "valence_top_at": "Γ", "distance_to_the_next_valence_band_eV": 0.0}, "ground_state": {"method": "r²SCAN", "program": "dft", "energy_above_hull_meV_per_atom": 16, "magnetic_order": "none"}, "notes_on_the_results": {"notes": ["The gap of these bands, 0.22 eV, is well under HSE06's with spin–orbit coupling, 0.97, so a light band's mass is probably too light."], "on_the_method": {"known_error": "These bands' gap is far from HSE06's, which our tests don't cover, and a light band's mass can then be off by a factor of two or more."}}, "run_times": {"this_property": ["r²SCAN single point with band energies, 4 runs (6 atoms, 243 k-points): from 6 s (bands at 48 k-points) to 13 s (bands at 211 k-points) on 4 vCPUs (AMD EPYC), summing to 38 s.", "r²SCAN single point with band energies, 2 runs (6 atoms, 243 k-points, bands at 320 k-points): 6 to 8 s each on 16 vCPUs (AMD EPYC).", "BoltzTraP2, band interpolation and Boltzmann transport (6 atoms, 4 bands, 486 irreducible k-points): 21 s on 4 vCPUs (AMD EPYC).", "Together these used 7.7 vCPU-minutes."]}}